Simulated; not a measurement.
{"material": "amorphous Ta₇₉Ga₂₁ oxide", "nominal_atomic_percent": {"Ga": 6.38, "O": 69.6, "Ta": 24.01}, "how_its_cells_were_made": "The learned potential PET-MAD-S 1.6 cooled 6 melts of about 99 atoms (starting temperature 4100 to 4400 K) at 90 to 96 K/ps, with its pressure corrected to DFT's, to 45% of their starting temperature, and then to 300 K in a few ps. VASP, in r²SCAN+rVV10 without spin, then relaxed each glass's atoms and volume at 0 K. Springs kept the hot anions from pairing. So fast a quench leaves more disorder than a real glass has, and the composition may really crystallise or unmix.", "cell": "Number 3 of 6. One cell's values scatter about the glass's.", "atoms_in_the_cell": {"Ga": 7, "O": 68, "Ta": 23}, "structure": {"method": "A learned potential's quench, last relaxed in r²SCAN+rVV10 by our DFT code.", "cubic_cell_side_angstrom": 11.022, "positions_angstrom": {"Ga": [[5.71, 6.28, 10.53], [8.8, 7.27, 1.28], [7.06, 2.76, 6.37], [4.97, 10.67, 3.53], [10.96, 1.84, 2.59], [9.06, 0.17, 5.9], [2.28, 1.47, 4.51]], "O": [[6.79, 10.11, 8.62], [10.68, 6.82, 4.05], [5.87, 3.5, 5.21], [8.62, 8.02, 4.62], [1.0, 9.22, 3.13], [7.54, 10.06, 6.09], [7.6, 6.13, 5.98], [8.67, 8.55, 10.56], [0.89, 4.62, 5.33], [4.36, 6.1, 9.28], [2.04, 7.19, 9.88], [5.8, 8.24, 10.45], [9.41, 8.74, 2.16], [2.59, 8.55, 1.11], [3.48, 7.54, 3.88], [4.16, 1.5, 4.05], [9.47, 5.12, 9.37], [6.99, 6.44, 9.08], [10.05, 0.02, 9.82], [3.88, 6.06, 6.11], [8.35, 7.83, 7.69], [7.21, 6.51, 0.79], [9.79, 5.2, 6.52], [2.66, 8.57, 6.58], [4.01, 10.68, 7.91], [8.13, 10.84, 0.98], [11.0, 8.77, 5.82], [10.49, 0.07, 7.12], [2.25, 4.68, 7.78], [5.7, 9.31, 2.25], [2.84, 2.71, 5.86], [4.25, 10.25, 10.6], [1.42, 10.46, 8.53], [2.02, 6.08, 1.86], [10.32, 6.34, 0.77], [9.73, 10.58, 4.33], [3.59, 10.44, 2.25], [10.8, 2.65, 7.38], [1.91, 0.02, 5.54], [5.9, 7.67, 4.72], [4.51, 6.89, 1.11], [3.4, 4.05, 10.6], [10.47, 2.61, 9.98], [9.12, 1.83, 2.66], [0.33, 2.2, 4.51], [5.97, 4.5, 0.15], [4.78, 10.02, 5.29], [8.64, 4.05, 0.87], [1.93, 0.14, 0.02], [3.39, 4.52, 3.94], [9.27, 4.1, 4.3], [0.3, 8.88, 0.4], [6.58, 0.55, 3.43], [6.72, 3.13, 2.72], [10.82, 0.15, 1.55], [5.6, 8.36, 7.12], [5.4, 5.14, 2.76], [1.01, 5.15, 10.58], [6.49, 1.87, 0.48], [4.2, 2.74, 1.8], [6.11, 1.3, 6.91], [1.68, 1.03, 2.8], [8.7, 2.02, 5.85], [1.85, 1.81, 8.94], [0.16, 3.33, 1.51], [7.5, 3.93, 7.71], [8.24, 5.99, 2.93], [4.32, 1.73, 9.73]], "Ta": [[4.2, 7.84, 5.73], [10.43, 4.15, 0.04], [10.37, 8.87, 3.92], [2.71, 5.35, 9.47], [2.6, 4.51, 5.92], [7.27, 8.07, 5.92], [7.51, 1.28, 2.03], [10.38, 3.32, 5.67], [1.73, 10.36, 1.72], [5.65, 10.57, 7.02], [0.1, 1.28, 8.69], [8.38, 5.52, 7.98], [1.12, 7.12, 0.48], [4.93, 3.23, 3.64], [4.53, 8.94, 0.9], [4.89, 2.87, 0.11], [7.31, 8.45, 9.26], [9.76, 10.12, 0.37], [3.08, 0.31, 9.49], [7.22, 4.82, 1.8], [3.69, 6.15, 2.7], [1.21, 9.85, 6.7], [9.17, 5.96, 4.69]]}}, "density": {"method": "The volume that VASP's r²SCAN+rVV10 gave after the learned potential's quench.", "known_error": "It was 4% from the measured density (root mean square) in 45 oxide glasses and dense films.", "g_per_cm3": 7.12}, "thermal_conductivity": {"method": "Calculated by the harmonic theory of Allen and Feldman, in r²SCAN+rVV10 without spin, by our plane-wave PAW DFT code. That relaxed the cell's atoms again at its volume, to 0.003 eV/Å, and found its force constants by perturbation theory, at 500 eV and Γ. They were interpolated to 4×4×4 wavevectors, with the long-ranged forces of the Born charges. A mode's diffusivity sums its couplings to the others by the heat flux, and we gave that sum's delta function a Gaussian's standard deviation of 1.1 meV, which is four spacings of the lower half of the modes. The modes have Bose–Einstein statistics, and the structure is frozen at every temperature. Anharmonicity, the long free paths of sound waves, any electrons' heat and a film's interfaces are left out.", "known_error": "It usually reads low, and it failed its check on films. For about 55 bulk oxide glasses at room temperature, it gave a median 0.8 of the measured value, and 0.65 to 1.1 for eight in ten. About a quarter of those were measured as diffusivities, which we multiplied by our own heat capacities. For 19 oxide and nitride films the median was 0.8 too, but that range was 0.5 to 1.6, and it predicted the changes between one laboratory's films no better than assuming none. In–Zn and In–Ga–Zn oxides read 0.45 to 0.75, and no oxide of Hf or Zr could be checked. Other temperatures are nearly unchecked, and the cold values can be much lower still, as Si₃N₄'s was at 100 K.", "at_300_k_w_per_m_k": 0.67, "along_x_y_and_z_at_300_k_w_per_m_k": [0.684, 0.683, 0.642], "by_temperature_w_per_m_k": {"100 K": 0.347, "150 K": 0.468, "200 K": 0.555, "250 K": 0.621, "300 K": 0.67, "400 K": 0.735, "500 K": 0.774, "600 K": 0.798}}, "dielectric_response": {"method": "Perturbation theory in r²SCAN+rVV10 by our DFT code, on a shifted 2×2×2 mesh, with the ions' part from the harmonic modes at Γ. One soft mode can dominate that part in a cell.", "known_error": "These weren't themselves checked against measurements. In 356 oxide cells both constants were a median 2% above those of a method in VASP, whose static constant erred by about 25% against measured oxides. That one was 1.6 to 1.8 times too high for five of nine films with much La or Zr, and only 0.4 to 0.6 of the four highest measured constants, those of Nb₂O₅, SrTa₂O₆, LaLuO₃ and a bismuth borate.", "electronic_dielectric_constant": 4.06, "static_dielectric_constant": 15.9, "mean_born_charges_e": {"Ga": 3.51, "O": -2.37, "Ta": 5.95}}, "run_times": ["r²SCAN+rVV10 relaxation, perturbation theory with a field and Allen–Feldman sums in our DFT code (98 atoms): 584 s on 16 vCPUs (AMD EPYC)."]}